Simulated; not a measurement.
{"formula": "Na2V(CO3)(PO4)", "space_group": "P2_1", "property": "orbital make-up of the electronic states", "method": {"name": "r²SCAN+U (U = 1 eV on V), with Löwdin's projections of the states", "program": "our DFT code", "known_error": "In our tests on eleven compounds of Cr to Ni, VASP's U, which acts on other orbitals than our DFT code's, gave the d states 1 to 9 points more of the valence edge, in one made the lowest empty state another band's, and moved the d states' centre up by up to 0.4 eV and the anion's p down by up to 0.6 in the five where those were compared, while another choice of orbitals often changes a share by 10 to 60% of itself."}, "notes": ["Our DFT code projects the states on free atoms' orbitals, made orthogonal by Löwdin's method, and our own script averages over energy, so counts and shares are approximate.", "A shell's centre is the mean energy of the middle 80% of its filled states, over all its element's atoms, and its marks are the means around their 10% and 90% points. Its count includes its share of the bonds, so a formally empty shell has one too.", "What a shell has below the lowest energy that is counted, as in the 2s bands of N, O and F, is left out, so its count can be short.", "Energies are from the valence-band top, and states are counted down to −12 eV. A shell may have gaps between its marks, so its centre is a mean and needn't be a level. Weight in a distant band can pull a mark far out, and the centre too.", "The U lowers the filled states of the shell that it acts on and raises the empty ones, so these figures depend on its size.", "The shares of the highest filled and the lowest empty state are means over any states that are degenerate with them. Those within 0.3 eV can differ, since a flatter band nearby can outweigh that state.", "The rest of the states lies in shells that aren't named, such as most elements' outer s, or in no orbital, as between the atoms. Most metals' empty p shells aren't projected on, so their neighbours' counts and shares take in part of that weight.", "The remaining notes are on the crystal's structure and ground state.", "In our tests on oxides, the gap in r²SCAN with a U missed measured ones by 0.5 eV on average, and was about as often too wide as too narrow.", "r²SCAN+U can choose the wrong magnetic order, or give one to a crystal that really has none."], "caution": "The crystal's structure or ground state is in some doubt; see the notes after the results.", "values": {"filled_shells": {"V 3d": {"electrons_per_atom": 3.1, "centre_eV": -2.15, "lower_mark_eV": -6.9, "upper_mark_eV": -0.2}, "C 2p": {"electrons_per_atom": 1.4, "centre_eV": -7.26, "lower_mark_eV": -7.7, "upper_mark_eV": -6.3}, "P 3p": {"electrons_per_atom": 1.0, "centre_eV": -6.68, "lower_mark_eV": -7.5, "upper_mark_eV": -4.2}, "O 2p": {"electrons_per_atom": 5.0, "centre_eV": -4.42, "lower_mark_eV": -8.0, "upper_mark_eV": -2.2}}, "shares_within_0.3_eV_of_the_valence_band_top_percent": {"V 3d": 76, "O 2p": 21, "C 2p": 1, "the rest": 2}, "shares_within_0.3_eV_of_the_conduction_band_bottom_percent": {"V 3d": 85, "O 2p": 12, "P 3p": 1, "the rest": 2}, "shares_of_the_highest_filled_state_percent": {"V 3d": 72, "O 2p": 26, "C 2p": 1, "the rest": 2}, "shares_of_the_lowest_empty_state_percent": {"V 3d": 86, "O 2p": 9, "P 3p": 2, "the rest": 2}, "other_spins_edge_below_the_valence_band_top_eV": 1.76, "other_spins_edge_above_the_conduction_band_bottom_eV": 1.24, "top_and_bottom_have_opposite_spins": false}, "structure": {"cell": {"a": 5.186, "b": 6.395, "c": 8.935, "beta": 91.69}, "sites": [["Na", "2a", 0.2198, 0, 0.0834], ["Na", "2a", 0.2564, 0.2564, 0.7291], ["V", "2a", 0.2148, 0.4688, 0.3381], ["C", "2a", 0.2904, 0.4776, 0.0683], ["P", "2a", 0.2834, 0.9752, 0.424], ["O", "2a", 0.0583, 0.477, 0.121], ["O", "2a", 0.1223, 0.9857, 0.5644], ["O", "2a", 0.2089, 0.7861, 0.3234], ["O", "2a", 0.2297, 0.1652, 0.3207], ["O", "2a", 0.332, 0.459, 0.9314], ["O", "2a", 0.4291, 0.4614, 0.5328], ["O", "2a", 0.4742, 0.4932, 0.1702]], "relaxed_in": "r²SCAN+U (U = 1 eV on V)", "starting_structure": "a calculated one from the Materials Project"}, "ground_state": {"method": "r²SCAN+U", "program": "our DFT code", "energy_above_hull_meV_per_atom": 18, "magnetic_order": "ferromagnetic", "kind_of_order_is_decided_in_this_method": false}, "notes_on_the_results": {"notes": ["The remaining notes are on the crystal's structure and ground state.", "Another structure of this formula, one from the Materials Project in space group P2_1/m, lies 9 meV per atom below the crystal.", "The magnetic order is undecided, since the lowest states are too close to rank with confidence.", "The electrons with a U may settle in several states, and this is the lowest that a search found in this cell."]}, "run_times": {"this_property": ["Our DFT code, r²SCAN+U single point with density of states (24 atoms, 60 k-points, 693-point k-mesh for the density of states, spin-polarised): 1.8 min on 16 vCPUs (AMD EPYC)."]}}